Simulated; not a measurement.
{"formula": "Mg(OH)F", "space_group": "Pnma", "property": "quasiparticle band gap", "method": {"name": "G₀W₀ from r²SCAN, without phonons or spin–orbit coupling", "program": "dft", "known_error": "In our tests on 11 crystals to which it gave over 7 eV, G₀W₀ from r²SCAN missed the measured band gap by 0.45 eV on average and by up to 0.9, and was too wide in all five oxides and too narrow in three of four fluorides."}, "notes": ["Excitons absorb light below this gap: by some tens of meV in a covalent semiconductor, by up to several tenths of an eV in an oxide, and by 1 to 4 eV where molecular ions or separate groups, such as NO₂⁻ or VO₄³⁻, hold them.", "The DFT code gives the quasiparticle levels, and our own scripts extrapolate them in plane waves and k-points and interpolate them onto a denser mesh of k-points.", "Coordinates of k are in the reciprocal axes of the conventional cell."], "caution": "Some of these results are doubtful; see the notes after them.", "structure": {"cell": {"a": 10.104, "b": 3.083, "c": 4.614}, "sites": [["Mg", "4c", 0.1321, 0.25, 0.0072], ["O", "4c", 0.4528, 0.25, 0.2823], ["H", "4c", 0.4349, 0.25, 0.0777], ["F", "4c", 0.2923, 0.25, 0.7474]], "relaxed_in": "r²SCAN", "starting_structure": "a measured one from the Crystallography Open Database"}, "values": {"band_gap_eV": 9.24, "gap_type": "direct, or nearly so", "valence_top_at": "Γ", "conduction_bottom_at": "Γ", "least_direct_gap_eV": 9.24, "numerical_error_eV": 0.11, "quasiparticle_weight_at_valence_top": 0.82, "quasiparticle_weight_at_conduction_bottom": 0.89, "gap_between_the_same_states_in_r²SCAN_eV": 5.73, "gap_between_the_same_states_with_bare_exchange_eV": 15.7}, "ground_state": {"method": "r²SCAN", "program": "dft", "energy_above_hull_meV_per_atom": 0, "band_gap_eV": 5.73, "magnetic_order": "none"}, "notes_on_the_results": {"notes": ["Other k-points, in another valley or along a flat band, lie so near an edge in energy that whether the gap is direct is too close to tell. Taken at face value, the valence band is 0.01 eV lower at the zone-boundary point k = (0.5, 0, 0) than at Γ.", "On 64 k-points, with the screening and the empty bands cut off at 100 eV, G₀W₀'s gap is an unconverged 8.50 eV. Extrapolating the mesh, from 30 and 64 points, changes that by −0.01 eV. Extrapolating the basis, by runs with harder PAW files and cutoffs of up to 260 eV on a coarser mesh, and by a remainder that is fitted to higher cutoffs in small cells, changes it by +0.75 eV. The numerical error is about ±0.11 eV, mostly from the basis.", "Leaving out phonons usually makes so wide a gap wider than the real one, but G₀W₀ itself can fall short here, and the two errors then partly cancel: against measured gaps with the phonons' narrowing removed, G₀W₀ from r²SCAN was 0.3 eV too narrow in MgO and 0.9 in LiF."]}, "run_times": {"this_property": ["G₀W₀@r²SCAN quasiparticle energies with their ground state, 5 runs (16 atoms): from 5 s (4 k-points, 374 bands, 100 eV screening cutoff) to 43 s (4 k-points, 1,416 bands, 260 eV screening cutoff) on 4 vCPUs, summing to 98 s.", "G₀W₀@r²SCAN quasiparticle energies with their ground state (16 atoms, 64 k-points, 374 bands, 100 eV screening cutoff): 12 s on 16 vCPUs (AMD EPYC).", "r²SCAN single point with band energies (16 atoms, 64 k-points, bands at 20 k-points): 7 s on 4 vCPUs (AMD EPYC).", "Together these used 10 vCPU-minutes."]}}